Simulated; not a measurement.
{"formula": "BaAl2GeSi", "space_group": "P3m1", "property": "plasma frequency and Fermi velocity", "method": {"name": "r²SCAN", "program": "The DFT code and BoltzTraP2 26.3.1", "known_error": "In our tests on 28 metals, its plasma frequencies missed the measured ones by 13% in the median and were mostly too high, most of all in the magnets Fe and FeSn, at 1.7 and 2.6 times the measured."}, "notes": ["BoltzTraP2 interpolated the bands from 564 irreducible k-points. The sums over the Fermi surface are at 300 K, without spin–orbit coupling. The plasma frequency is Drude's, unscreened. All electrons are taken to have one mean free path λ, which isn't calculated. Correlations that make electrons heavier are left out."], "caution": "Some of these results are doubtful; see the notes after them.", "structure": {"cell": {"a": 4.261, "c": 7.805}, "sites": [["Ba", "1a", 0, 0, 0], ["Al", "1b", "1/3", "2/3", 0.3781], ["Al", "1c", "2/3", "1/3", 0.6183], ["Ge", "1b", "1/3", "2/3", 0.7153], ["Si", "1c", "2/3", "1/3", 0.2885]], "relaxed_in": "r²SCAN", "starting_structure": "a calculated one from the Open Quantum Materials Database"}, "values": {"plasma_frequency_eV": 1.15, "rms_fermi_velocity_1e5_m_per_s": 3.66, "resistivity_times_mean_free_path_1e-16_ohm_m2": 144, "lowest_plasma_frequency_eV": 0.72, "highest_plasma_frequency_eV": 1.32, "resistivity_times_mean_free_path_along_best_axis_1e-16_ohm_m2": 114, "resistivity_times_mean_free_path_along_worst_axis_1e-16_ohm_m2": 302}, "ground_state": {"method": "r²SCAN", "program": "dft", "energy_above_hull_meV_per_atom": 23, "magnetic_order": "none"}, "notes_on_the_results": {"notes": ["The plasma frequency is 1.32 eV in the ab plane and 0.72 along c, with a root mean square of 1.15. On their own k-mesh, these sums have 0.093 states per eV and atom at the Fermi level.", "The resistivity times λ is 114 × 10⁻¹⁶ Ω m² in the ab plane and 302 along c, with a harmonic mean of 144.", "In this method it has few carriers, whose number rests on a slight overlap of the bands, so these figures are only rough."]}, "run_times": {"this_property": ["r²SCAN single point with band energies, 4 runs (5 atoms, 405 k-points): from 15 s (bands at 84 k-points) to 18 s (bands at 320 k-points) on 4 vCPUs (AMD EPYC), summing to 64 s.", "r²SCAN single point with band energies (5 atoms, 405 k-points, bands at 564 k-points): 12 s on 16 vCPUs (AMD EPYC).", "BoltzTraP2, band interpolation and Boltzmann transport, 3 runs (5 atoms, 4 bands): from 3 s (84 irreducible k-points) to 5 s (564 irreducible k-points) on 4 vCPUs (AMD EPYC), summing to 12 s.", "Together these used 8.3 vCPU-minutes."]}}